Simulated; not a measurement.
{"formula": "NiPd3Ga2", "space_group": "Ibam", "property": "relaxed structure and formation energy", "method": {"name": "r²SCAN", "program": "dft", "known_error": "On alloys and other crystals with few anions or none in our tests, it missed measured formation enthalpies by 0.05 eV per atom and volumes by 1.5% on average. Its competing phases and elements may have used any of our builds. Put on one zero, their energies agreed within 0.13 meV per atom in nine of ten, but about one magnetic run in fifty ended in another state."}, "notes": ["A learned potential took the relaxation's first steps, and DFT finished it. No distortion of lower symmetry was looked for, except any that an order of spins or orbitals brings, so the crystal may be unstable against one.", "The hull is built from a list of measured and predicted phases of these elements, in the same method. Most of those were relaxed by a learned potential and then loosely by DFT, which in a few left the potential's cell as it was.", "In our tests the cohesive energies of 22 transition metals missed by 0.4 eV per atom on average, and a compound carries its elements' errors in proportion.", "The states at the Fermi level are averaged over about 0.1 eV.", "A label such as Pd1 counts that element's sites, in the structure's order.", "Our list of phases has no other structure of this formula, so none was compared."], "values": {"formation_energy_eV_per_atom": -0.476, "energy_above_hull_meV_per_atom": 90, "cohesive_energy_eV_per_atom": 4.25, "band_gap_eV": 0.0, "states_at_fermi_level_per_eV_per_atom": 0.44, "unenhanced_sommerfeld_coefficient_mJ_per_K2_per_mol_of_atoms": 1.03, "density_g_per_cm3": 9.99, "volume_Å3_per_atom": 14.33, "magnetic_order": "none", "dimensions_of_bonding": 3, "is_polar": false, "nearest_neighbours_Å": {"Ni–Ga": 2.42, "Pd–Ga": 2.47}, "neighbours": {"Ni": "4 Ga at 2.42 Å, 6 Pd (2 at 2.56 and 4 at 2.99 Å) and 2 Ni at 2.58 Å [cuboctahedron]", "Pd1": "4 Ga at 2.54 Å, 2 Ni at 2.56 Å and 6 Pd (2 at 2.58 and 4 at 2.94 Å) [distorted cuboctahedron]", "Pd2": "5 Ga at 2.47 to 2.70 Å, 6 Pd (2 at 2.94, 2 at 3.14 and 2 at 3.16 Å) and 2 Ni at 2.99 Å", "Ga": "2 Ni at 2.42 Å and 7 Pd at 2.47 to 2.70 Å"}, "shortest_distances_of_other_pairs_Å": {"Ga–Ga": 3.48}, "lowest_mixture_of_other_formulas": [{"formula": "Pd2Ga", "space_group": "Pnma", "share_of_atoms": 0.75, "formation_energy_eV_per_atom": -0.645, "structure_is_from": "the Materials Project"}, {"formula": "Ni2Ga", "space_group": "Pmma", "share_of_atoms": 0.25, "formation_energy_eV_per_atom": -0.333, "structure_is_by_analogy": true}], "energy_above_that_mixture_meV_per_atom": 90}, "structure": {"cell": {"a": 5.127, "b": 12.992, "c": 5.162}, "sites": [["Ni", "4a", 0, 0, 0.25], ["Pd", "4b", 0.5, 0, 0.25], ["Pd", "8j", 0.2374, 0.3199, 0], ["Ga", "8j", 0.2271, 0.1298, 0]], "relaxed_in": "r²SCAN", "before_relaxation": {"source": "a calculated one from the Alexandria database", "space_group": "Ibam", "cell": {"a": 5.194, "b": 13.119, "c": 5.235}, "sites": [["Ni", "4a", 0, 0, 0.25], ["Pd", "4b", 0.5, 0, 0.25], ["Pd", "8j", 0.2413, 0.3206, 0], ["Ga", "8j", 0.2304, 0.1301, 0]]}}, "notes_on_the_results": {"notes": ["The formation energy is relative to ferromagnetic fcc Ni, fcc Pd (ferromagnetic in r²SCAN, unlike the real metal; the moments lower that metal by about 10 meV per Pd atom) and α-Ga.", "No lower state came from starting with parallel or opposed spins. The first, coarse run had moments, which died in the relaxation."]}, "run_times": {"relaxation_and_ground_state": ["The learned potential PET-OMat, first guess at the structure, which DFT may not use (12 atoms): 7 s on 4 vCPUs (AMD EPYC).", "r²SCAN single point, 10 runs (12 atoms): from 14 s (200 k-points, light settings) to 44 s (200 k-points, spin-polarised, light settings) on 4 vCPUs (Intel Xeon), summing to 4.4 min.", "r²SCAN single point, 4 runs (24 atoms, spin-polarised, light settings): from 15 s (120 k-points) to 72 s (128 k-points) on 16 vCPUs, summing to 2.5 min.", "r²SCAN relaxation, 2 runs (12 atoms, 200 k-points, spin-polarised, 6 steps): 10 to 15 s each on 16 vCPUs.", "r²SCAN single point with band energies (12 atoms, 243 k-points, bands at 215 k-points): 8 s on 16 vCPUs (AMD EPYC).", "Together these used 67 vCPU-minutes."]}}